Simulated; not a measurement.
{"formula": "YScCSe", "space_group": "P-6m2", "property": "band gap", "method": {"name": "HSE06, without phonons or spin–orbit coupling, but for the values that name the coupling", "program": "dft", "known_error": "In our tests on 27 semiconductors to which it gave under 1 eV, HSE06 missed the measured gap by 0.2 eV on average."}, "notes": ["The change that spin–orbit coupling makes to the gap is from HSE06 made self-consistent with it.", "In our tests on 16 gaps under 4 eV, HSE06 with the coupling was 0.2 eV narrower than measured on average, and it can be 1 eV narrower in an ionic crystal."], "caution": "The crystal's structure or ground state is in some doubt; see the notes after the results.", "structure": {"cell": {"a": 3.642, "c": 12.769}, "sites": [["Y", "2g", 0, 0, 0.3421], ["Sc", "2h", "1/3", "2/3", 0.1434], ["C", "2i", "2/3", "1/3", 0.2373], ["Se", "1a", 0, 0, 0], ["Se", "1d", "1/3", "2/3", 0.5]], "relaxed_in": "r²SCAN", "starting_structure": "a calculated one from the Open Quantum Materials Database"}, "values": {"band_gap_eV": 0.33, "gap_type": "indirect", "valence_top_at": "Γ", "conduction_bottom_at": "M", "least_direct_gap_eV": 1.18, "least_direct_gap_at": "M", "band_gap_with_spin_orbit_eV": 0.23, "least_direct_gap_with_spin_orbit_eV": 1.17}, "ground_state": {"method": "r²SCAN", "program": "dft", "energy_above_hull_meV_per_atom": 37, "band_gap_eV": 0.0, "magnetic_order": "none"}, "notes_on_the_results": {"notes": ["The remaining notes are on the crystal's structure and ground state.", "The ground state's bands, in r²SCAN, touch or overlap only slightly, and that functional can close a real gap."]}, "run_times": {"this_property": ["HSE06 single point with band energies (8 atoms, 192 k-points, bands at 2 k-points): 50 s on 16 vCPUs (Intel Xeon).", "r²SCAN+SOC single point with band energies (8 atoms, 243 k-points, with a search for the band edges over many further k-points): 7 s on 16 vCPUs (AMD EPYC).", "HSE06+SOC single point (8 atoms, 192 k-points): 1.9 min on 16 vCPUs (AMD EPYC).", "Together these used 46 vCPU-minutes."]}}